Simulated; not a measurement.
{"formula": "BaAmO3", "space_group": "C2/c", "property": "Bader charges", "method": {"name": "r²SCAN, with Bader's analysis of the density", "program": "our DFT code", "known_error": "In our tests on over 100 crystals, our DFT code's and VASP's mean charges of an element differed by 0.01 e in the median, and by about 0.3 e at most, in perchlorates, where our DFT code's match a calculation with all the electrons."}, "notes": ["A Bader charge is not an oxidation state: in a salt it's usually smaller, and in an alloy it also counts how the atoms share the space.", "Our own script averages the atoms' charges, and gives any maximum of the density on a bond between two like atoms of a non-metal or metalloid to those atoms.", "The values leave out spin–orbit coupling.", "The remaining notes are on the crystal's structure and ground state.", "Nearly all the compounds of Am from which the hull is built are copies of like elements' compounds, so a missing competing phase is likelier than usual.", "A partly filled 5f shell has several states in r²SCAN, and a calculation can end in one that is up to 0.1 eV per atom above the lowest, with another gap and another ranking of the magnetic orders. An order of the 5f electrons can distort a crystal far more here than it really does: in our tests it strained a cubic one by 3.5%. In our tests against measurement, r²SCAN bound trivalent americium too weakly, by about 0.8 eV for each Am atom, and tetravalent by 0.4. So it can make americium divalent where it really isn't.", "r²SCAN puts the filled 5f levels of americium too high and the empty ones too low, so the real gap may be much wider than r²SCAN's, as it was by 1.5 to 2 eV in our tests of three dioxides.", "r²SCAN can choose the wrong magnetic order, or give one to a crystal that really has none."], "caution": "The crystal's structure or ground state is in some doubt; see the notes after the results.", "structure": {"cell": {"a": 10.604, "b": 6.238, "c": 6.153, "beta": 124.82}, "sites": [["Ba", "4e", 0, 0.2446, 0.25], ["Am", "4c", 0.25, 0.25, 0], ["O", "4e", 0, 0.8025, 0.25], ["O", "8f", 0.2274, 0.4524, 0.6927]], "relaxed_in": "r²SCAN", "starting_structure": "a guess, made by putting other elements into another crystal's structure, with its cell estimated from like compounds, by learned potentials and a fit to DFT's volumes"}, "values": {"mean_charges_e": {"Ba": 1.57, "Am": 2.27, "O": -1.28}, "mean_basin_volumes_Å3": {"Ba": 24.0, "Am": 15.5, "O": 14.7}}, "ground_state": {"method": "r²SCAN", "program": "our DFT code", "energy_above_hull_meV_per_atom": 0, "magnetic_order": "antiferromagnetic"}, "notes_on_the_results": {"notes": ["The remaining notes are on the crystal's structure and ground state.", "The crystal's relaxation began in space group R-3c with 10 atoms in the primitive cell, and didn't keep that symmetry.", "The ground state's moments on americium are the spins alone, without the orbital moments that spin–orbit coupling brings. The real moments on americium, and their order, may be quite different, or they may vanish."]}, "run_times": {"this_property": ["Our DFT code, r²SCAN single point with Bader charges (20 atoms, 120 k-points, spin-polarised): 21 s on 16 vCPUs (AMD EPYC)."]}}